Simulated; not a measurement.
{"title": "A matched pair for the selective deposition of Ru: RuCp₂, with no inhibitor, on TiN(100) and on SiO₂", "precursor": "RuCp₂ [bis(cyclopentadienyl)ruthenium]", "co-reactant": "H₂ [hydrogen]", "series": ["Selective deposition: RuCp₂ [bis(cyclopentadienyl)ruthenium], with no inhibitor, on two surfaces. The first is each member in turn, and the second is amorphous SiO₂ with 4.1 OH per nm²", "Selective deposition: each precursor, with no inhibitor, on two surfaces. The first is bare TiN(100), and the second is amorphous SiO₂ with 4.1 OH per nm²"], "method": "Plane-wave PAW DFT, on periodic slabs. Learned potentials quenched any glass and proposed the poses and paths, and r²SCAN+rVV10 refined the lowest, so it gives the structures, bond lengths and charges. The other functionals' energies are single points on those structures, with hybrids only where the slab has a gap. A lower pose or path may exist, and only a few sorts of first reaction were searched.", "known_errors": "Such calculations failed our test of whether they predict a measured selectivity. A kinetic rule, which we fixed beforehand, turned their energies into a call of growth on one surface, on the other, or with no selectivity. It was right for 22 of 50 published cases (44%), where always saying “no selectivity” is right for 25. Of the 25 selective cases it got 6 and had 3 backwards, and it called 9 of the other 25 selective. Where all the functionals agreed it was right for 19 of 38. On 24 further cases it got 11, as does that same guess. This tests the slabs, the energies and that rule together, and says nothing of any one energy's accuracy. The simpler comparisons of rates that are given here weren't tested themselves, and neither they nor the methods' agreement should be read as a forecast of whether or where a film grows. Each surface is one small, ideal patch, which is taken to stay as it is. A rate is that of the most reactive site that was found, however scarce, so a face with few such sites can seem as reactive as one with many. Steps, grain boundaries, dirt, later reactions, the precursor's decomposition in the gas and the growth of nuclei are left out, so a ratio of first steps' rates isn't a film's selectivity. This method's transition states missed our check against measurements: r²SCAN+rVV10 put 18 of 19, mostly of small molecules on silicon and metals, lower against the gas than experiments do, and was off by 0.38 eV on average (76% of their mean size, or 3.7 decades in a rate at 250 °C), and rev-vdW-DF2 by 0.30 eV (59%). A second check judged r²SCAN+rVV10's mean errors by pass marks that we fixed beforehand. Its measurements are mostly of small molecules, and its desorptions mostly of weakly bound ones, near 200 K. The 55 free-energy barriers to desorption from metals were 22% off, mostly too high, which passes, but is no better than guessing one value for all (rev-vdW-DF2 was 30% off, mostly too low, and misses). Without Au and Ag r²SCAN+rVV10's error is 32%, which would miss. The 31 on bare oxides and graphite were 18% off, which passes (rev-vdW-DF2 was 29% off, and misses). The 20 prefactors of desorption were 1.5 decades off, mostly too high, which only just passes, but is no better than guessing one value for all. The 16 free-energy barriers to a first reaction on metals were 26% off, mostly too low, which misses (rev-vdW-DF2 was 26% off, mostly too low, and misses). The 14 free-energy barriers to a layer's decomposition on metals were 51% off, mostly too high, which misses, and is no better than guessing one value for all (rev-vdW-DF2 was 50% off, and misses). The worst was four times too high, in a perfect layer that left its fragments no free site, and 3 more layers gave no value. The 10 chances that a precursor reacts at a collision were 4.2 decades off, too high in 8, which misses, and is no better than guessing one value for all (rev-vdW-DF2 was 4.0 decades off, too high in 8, and misses). About half of those references are our estimates from the dose that saturates a face, whereas the calculation is for its best site. The 12 chances that H₂ or CH₄ reacts at a collision with a metal were 1.6 decades off, too high in 12, which passes (rev-vdW-DF2 was 1.0 decades off, too high in 10, and passes). The 43 full layers' densities were 27% off, which misses. On metals the outcome was right for 42 of 43 molecules that react on heating, and 18 of 27 that leave whole, which misses. Another 5 of its slowest cases hadn't ended. No rate was checked for a precursor of Mo, Ru or Hf, on a native oxide, or for any precursor on a layer. The SiO₂ slab isn't in its lowest form. The values here count from the slab as it was prepared, unless they say otherwise.", "definitions": "Energies are electronic ones, in eV, with no zero-point term. A binding energy, a top and a reaction energy count from the surface and the molecule apart, and are negative where they lie lower. A reaction's top is its highest saddle, or what stands in for one, and its products may lie higher still. Its barrier is that top above the whole molecule's bound state, as it's given. No barrier was searched between that state and the gas or a path's start, so the desorption barrier is taken as the binding's size. A reaction's values are those of the site where its path was followed, and its product may lie lower at another. A table of the fastest reaction's rates takes each method's own fastest at each temperature. A star marks what is bound to the surface, and ·H a molecule or ligand that has taken up a hydrogen.", "rates": {"about": "Rates are by transition-state theory, from each named method's energies on r²SCAN+rVV10's structures, with a value for each temperature. The spread is the range of the methods' logarithms. rev-vdW-DF2 and optB88-vdW are close kin, so their agreement shows little. Gases are ideal, with their translation, rigid rotation, symmetry number and spin. Calculated vibrations are r²SCAN+rVV10's harmonic ones, of the whole molecule and of the surface's light atoms that it engages. A small imaginary one counts as real, and any under 50 cm⁻¹ is raised to that. Estimated vibrations come from a rule of ours, which turns a gas's rigid motions into soft vibrations and is fitted to calculated ones, so their prefactors are only typical ones. On 919 calculated states, most of them outside that fit, it misses the free energy's thermal part by 12% on average (about 13-fold in a rate at 280 °C), and by far more with bulky ligands, so it's shifted to match a like calculated state where there is one. Every site is taken to cover 0.2 nm², to match the calculated one, to ignore its neighbours and to trap each molecule that strikes it while it's empty. Desorption follows from that by detailed balance. “At once” marks a constant over kT/h, about 10¹³ s⁻¹, where this theory fails and no spread is given. A reaction's rate is how fast an unreacted site is converted for good, if that were its only reaction. A product can fall back until its by-product leaves, or until a further step uses it up, which is assumed to take a second. Only the time that a site spends unreacted is counted, so a rate can exceed that step's. An H atom that splits off an arriving molecule on a metal is assumed not to return. The rate includes the wait for a molecule, so it can't exceed the collisions, and methods that all reach that limit may still differ on the barrier. Tunnelling, other conformers and a weakly bound molecule's free gliding are left out, so the spread isn't the whole error. These are single steps on an ideal face, and not rates of growth.", "celsius": [150, 250, 350], "pressures_Pa": {"precursor": 10, "co-reactant": 100}}, "surfaces": {"TiN(100)": {"is": "bare TiN(100)", "work_function_eV": {"r²SCAN+rVV10": 2.79}}, "SiO₂": {"is": "amorphous SiO₂ with 4.1 OH per nm²", "note": "This is one patch of 1.5 nm² of one glass, whose sites differ from each other and from other patches'. It has strained small rings, and hollows about 5 Å deep.", "slab's_band_edges_from_the_vacuum_eV": {"r²SCAN+rVV10": {"highest_filled": -8.15, "lowest_empty": -1.93}, "HSE06-D3(BJ)": {"highest_filled": -9.09, "lowest_empty": -1.75}}}}, "co_reactant_on_the_clean_surface": {"TiN(100)": {"whole_molecule": {"shortest_distances_Å": {"its H to the face's Ti": 2.24}, "bader_charge_of_the_bound_molecule_e": -0.02, "binding_energy_eV": {"r²SCAN+rVV10": -0.18, "rev-vdW-DF2": -0.12, "optB88-vdW": -0.13, "spread": "0.06 eV (33%)"}, "vibrations": "calculated", "desorption": {"log10_rate_constant_per_second": {"r²SCAN+rVV10": ["at once", "at once", "at once"], "rev-vdW-DF2": ["at once", "at once", "at once"], "optB88-vdW": ["at once", "at once", "at once"]}}}, "fastest_reaction_by_r²SCAN+rVV10_at_250_C": {"equation": "H₂ → H* + H*, on the face's metal atoms", "doubts": ["Some of these results are doubtful; see the notes after them."], "sort": "scission of its H–H bond on the face's metal atoms", "lengths_at_its_top_Å": {"H–H, parting": 1.4}, "bader_charge_of_the_gas's_atoms_at_its_end_e": -1.01, "barrier_eV": {"r²SCAN+rVV10": 1.18, "rev-vdW-DF2": 1.27, "optB88-vdW": 1.26, "spread": "0.09 eV (8%)"}, "top_eV": {"r²SCAN+rVV10": 1.01, "rev-vdW-DF2": 1.16, "optB88-vdW": 1.13, "spread": "0.15 eV (15%)"}, "reaction_energy_eV": {"r²SCAN+rVV10": 0.34, "rev-vdW-DF2": 0.64, "optB88-vdW": 0.52, "spread": "0.30 eV (88%)"}, "vibrations": "calculated", "log10_prefactor_per_second_at_250_C": 12.2, "notes_on_the_results": {"doubts": ["By r²SCAN+rVV10 at 250 °C its H could return within a second, so its rate holds only if that H is carried off."]}}, "log10_rate_of_the_fastest_reaction_per_site_per_second": {"r²SCAN+rVV10": [-7.3, -5.1, -3.6], "rev-vdW-DF2": [-9.1, -6.6, -4.8], "optB88-vdW": [-8.8, -6.3, -4.6], "spread": [1.8, 1.5, 1.2]}, "other_reactions": [{"equation": "H₂ → H* + H*, with one H going to the face's N", "r²SCAN+rVV10": {"top_eV": 0.68, "reaction_energy_eV": 0.59}, "notes_on_the_results": {"doubts": ["At 250 °C its product mostly falls back."]}}]}}, "co_reactant_on_what_the_precursor_leaves_at_250_C": {"SiO₂": {"the_fragment": "It's the product of O–H* + RuCp₂ → O–Ru(C₅H₅)* + CpH. The fragment is taken as given. An atom that is called the face's may be the fragment's.", "cell": "1.45 nm², 111 atoms before the gas, 1×1 k-points and 540 eV", "whole_molecule": {"shortest_distances_Å": {"its H to the face's Ru": 1.76}, "its_most_stretched_bond": "H–H, by 13%", "bader_charge_of_the_bound_molecule_e": -0.02, "binding_energy_eV": {"r²SCAN+rVV10": -0.39, "rev-vdW-DF2": -0.32, "optB88-vdW": -0.32, "HSE06-D3(BJ)": -0.38, "ωB97M-V": -0.4, "spread": "0.08 eV (21%)"}, "vibrations": "calculated", "desorption": {"log10_prefactor_per_second_at_250_C": 15.2, "log10_rate_constant_per_second": {"r²SCAN+rVV10": [11.8, 12.4, 12.9], "rev-vdW-DF2": [12.6, "at once", "at once"], "optB88-vdW": [12.6, "at once", "at once"], "HSE06-D3(BJ)": [11.9, 12.5, 13.0], "ωB97M-V": [11.7, 12.3, 12.8], "spread": [0.9, null, null]}}}, "fastest_reaction_by_r²SCAN+rVV10_at_250_C": {"equation": "Ru(C₅H₅)* + H₂ → RuH* + CpH", "doubts": ["Some of these results are doubtful; see the notes after them."], "sort": "transfer of its hydrogen to the fragment's C₅H₅", "lengths_at_its_top_Å": {"H–H, parting": 3.1, "H–C, forming": 1.1, "Ru–H, forming": 1.58}, "barrier_eV": {"r²SCAN+rVV10": 1.33, "rev-vdW-DF2": 1.29, "optB88-vdW": 1.24, "HSE06-D3(BJ)": 1.42, "ωB97M-V": 1.52, "spread": "0.28 eV (21%)"}, "top_eV": {"r²SCAN+rVV10": 0.94, "rev-vdW-DF2": 0.97, "optB88-vdW": 0.92, "HSE06-D3(BJ)": 1.04, "ωB97M-V": 1.13, "spread": "0.21 eV (22%)"}, "reaction_energy_with_the_by_product_in_the_gas_eV": {"r²SCAN+rVV10": 4.0, "rev-vdW-DF2": 4.14, "optB88-vdW": 4.1, "HSE06-D3(BJ)": 3.87, "ωB97M-V": 3.74, "spread": "0.40 eV (10%)"}, "the_same_with_the_product_settled_to_a_lower_form_which_the_rates_do_not_use_eV": {"r²SCAN+rVV10": 2.6, "rev-vdW-DF2": 2.95, "optB88-vdW": 2.92, "HSE06-D3(BJ)": 2.49, "ωB97M-V": 2.49, "spread": "0.46 eV (18%)"}, "desorption_barrier_of_the_by_product_eV": {"r²SCAN+rVV10": 4.0, "rev-vdW-DF2": 4.05, "optB88-vdW": 4.04, "HSE06-D3(BJ)": 3.75, "ωB97M-V": 3.51, "spread": "0.54 eV (14%)"}, "vibrations": "calculated", "log10_prefactor_per_second_at_250_C": 12.4, "notes_on_the_results": {"doubts": ["By r²SCAN+rVV10 at 250 °C its product mostly falls back, so its rate rests on the assumed further step, and would be higher if that is quicker.", "Another proposed path, which might be lower, came to nothing in DFT."]}}, "log10_rate_of_the_fastest_reaction_per_site_per_second": {"r²SCAN+rVV10": [-12.3, -11.9, -11.7], "rev-vdW-DF2": [-13.2, -12.7, -12.3], "optB88-vdW": [-12.9, -12.4, -12.1], "HSE06-D3(BJ)": [-13.6, -12.9, -12.5], "ωB97M-V": [-15.0, -14.1, -13.5], "spread": [2.7, 2.2, 1.8]}, "other_reactions": [{"equation": "Ru(C₅H₅)* + H₂ → RuH(C₅H₅)* + H*, with that H on an atom that held the fragment", "r²SCAN+rVV10": {"top_eV": 0.51, "reaction_energy_eV": 0.4}, "notes_on_the_results": {"doubts": ["At 250 °C its product mostly falls back."]}}]}}, "comparison": {"about": "These are calculated steps on ideal slabs, and no forecast of whether or where a film grows, even where the methods agree. A rule that we built on such steps called 22 of 50 published cases of selective deposition rightly (44%), where always saying “no selectivity” gets 25. What follows comes from the same states as the rates above. The precursor's uptake is how often an empty site gains it for at least a second. Where the bound molecule stays that long, every collision is assumed to count, less any that a calculated saddle before that state turns back. Otherwise it's the collisions times the chance of its likeliest reaction that leaves its central atom there. It has a range where a product can fall back or carry that atom off, or where the whole molecule, if it ignored its neighbours, would fill most sites but leaves within a second, as the further step that uses that state up takes a second or no time. Where r²SCAN+rVV10 has a by-product leave within that second, its calculated exit is the further step, and gives no range.", "log10_of_the_precursor's_uptake_on_TiN(100)_over_that_on_SiO₂": {"r²SCAN+rVV10": ["0.6 to 11.5", "4.5 to 9.3", "3.1 to 7.2"], "rev-vdW-DF2": ["0.2 to 9.5", "3.5 to 7.5", "2.3 to 5.7"], "optB88-vdW": ["-2.6 to 6.6", "2.0 to 5.6", "1.1 to 4.1"], "spread": [3.7]}, "at_250_C": "By r²SCAN+rVV10, on TiN(100) the precursor is taken up by reacting (RuCp₂ → C₁₀H₉Ru* + H*, by C–H scission, on the face's metal atoms), at about 10^-6 s⁻¹, or at about 10^-1 s⁻¹ if the product of another path (RuCp₂ → C₁₀H₉Ru* + H*, by C–H scission, with the H going to the face's N), which can fall back, is used up at once. On TiN(100) that holds only if the H that it loses doesn't return. On SiO₂ the precursor is taken up by reacting (O–H* + RuCp₂ → O–Ru(C₅H₅)* + CpH), at under 10^-10 s⁻¹. Its calculated uptake is at least tenfold faster on TiN(100) by all 3 methods."}, "run_times": {"about": "Measured hours of all the calculations that this pair draws on, most of which other records share. A card is a GPU.", "programs": ["dft", "dft", "PET-MAD-S 1.6.0", "simple-dftd3 1.7"], "r²SCAN+rVV10": {"core_hours": 553.88, "card_hours": 0.26}, "rev-vdW-DF2": {"core_hours": 52.62}, "optB88-vdW": {"core_hours": 52.58}, "HSE06-D3(BJ)": {"core_hours": 29.04, "card_hours": 0.06}, "ωB97M-V": {"core_hours": 95.82, "card_hours": 0.15}, "searches, and other runs": {"core_hours": 231.36, "card_hours": 0.12}}}